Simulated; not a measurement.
{"formula": "La2SnO2", "space_group": "I4/mmm", "property": "plasma frequency and Fermi velocity", "method": {"name": "r²SCAN", "program": "The DFT code and BoltzTraP2 26.3.1", "known_error": "In our tests on 28 metals, its plasma frequencies missed the measured ones by 13% in the median and were mostly too high, most of all in the magnets Fe and FeSn, at 1.7 and 2.6 times the measured."}, "notes": ["BoltzTraP2 interpolated the bands from 7560 irreducible k-points. The sums over the Fermi surface are at 300 K, without spin–orbit coupling. The plasma frequency is Drude's, unscreened. All electrons are taken to have one mean free path λ, which isn't calculated. Correlations that make electrons heavier are left out."], "structure": {"cell": {"a": 4.011, "c": 14.88}, "sites": [["La", "4e", 0, 0, 0.3334], ["Sn", "2a", 0, 0, 0], ["O", "4d", 0, 0.5, 0.25]], "relaxed_in": "r²SCAN", "starting_structure": "a calculated one from the Alexandria database"}, "values": {"plasma_frequency_eV": 4.04, "rms_fermi_velocity_1e5_m_per_s": 6.86, "resistivity_times_mean_free_path_1e-16_ohm_m2": 26.9, "lowest_plasma_frequency_eV": 0.59, "highest_plasma_frequency_eV": 4.92, "resistivity_times_mean_free_path_along_best_axis_1e-16_ohm_m2": 18.6, "resistivity_times_mean_free_path_along_worst_axis_1e-16_ohm_m2": 232}, "ground_state": {"method": "r²SCAN", "program": "dft", "energy_above_hull_meV_per_atom": 0, "magnetic_order": "none"}, "notes_on_the_results": {"notes": ["The plasma frequency is 4.92 eV in the ab plane and 0.59 along c, with a root mean square of 4.04. On their own k-mesh, these sums have 0.32 states per eV and atom at the Fermi level.", "The resistivity times λ is 18.6 × 10⁻¹⁶ Ω m² in the ab plane and 232 along c, with a harmonic mean of 26.9."]}, "run_times": {"this_property": ["r²SCAN single point with band energies, 7 runs (5 atoms, 400 k-points): from 8 s (bands at 65 k-points) to 17 s (bands at 320 k-points) on 4 vCPUs (AMD EPYC), summing to 93 s.", "r²SCAN single point with band energies, 6 runs (5 atoms, 400 k-points): from 8 s (bands at 387 k-points) to 19 s (bands at 2,520 k-points) on 16 vCPUs (AMD EPYC), summing to 85 s.", "BoltzTraP2, band interpolation and Boltzmann transport, 5 runs (5 atoms, 3 bands): from 6 s (161 irreducible k-points) to 59 s (2,669 irreducible k-points) on 4 vCPUs (AMD EPYC), summing to 93 s.", "BoltzTraP2, band interpolation and Boltzmann transport (5 atoms, 3 bands, 7,560 irreducible k-points): 4.5 min on 32 vCPUs (AMD EPYC).", "Together these used 3.0 vCPU-hours."]}}